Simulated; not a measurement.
{"formula": "RbLaTe4", "space_group": "P4/nbm", "property": "orbital make-up of the electronic states", "method": {"name": "r²SCAN+rVV10, with Löwdin's projections of the states", "program": "our DFT code", "known_error": "In our tests on 61 crystals, our DFT code and VASP agreed within 0.05 eV on a centre and 1 point on a share nine times in ten, but another choice of orbitals often changes a share by 10 to 60% of itself, and typically moves a centre by 0.1 eV, or by 0.3 for an early metal's d and 0.7 for a metal's p."}, "notes": ["Our DFT code projects the states on free atoms' orbitals, made orthogonal by Löwdin's method, and our own script averages over energy, so counts and shares are approximate.", "A shell's centre is the mean energy of the middle 80% of its filled states, over all its element's atoms, and its marks are the means around their 10% and 90% points. Its count includes its share of the bonds, so a formally empty shell has one too.", "Energies are from the valence-band top, and states are counted down to −12 eV, or −17 for Rb 4p, La 5d, Te 5s and Te 5p. A shell may have gaps between its marks, so its centre is a mean and needn't be a level. Weight in a distant band can pull a mark far out, and the centre too.", "The shares of the highest filled and the lowest empty state are means over any states that are degenerate with them. Those within 0.3 eV can differ, since a flatter band nearby can outweigh that state.", "The rest of the states lies in shells that aren't named, such as most elements' outer s, or in no orbital, as between the atoms. Most metals' empty p shells aren't projected on, so their neighbours' counts and shares take in part of that weight.", "The d shell of La is wide enough to take in part of the neighbours' states, so its weight in the filled states can be too high.", "The f shell of La is empty in the free atom, so its count is mixed in from other states, and its weight in the filled states depends much on the projection.", "r²SCAN puts the empty f levels of La too low, so their share of the lowest empty states can be too high.", "These states are calculated without spin–orbit coupling, which would split Rb 4p and Te 5p.", "The remaining notes are on the crystal's structure and ground state.", "Without spin–orbit coupling, a narrow gap in r²SCAN+rVV10 of a compound of Sb, Te, Hg or Tl can be too wide as well as too narrow."], "values": {"filled_shells": {"Rb 4p": {"electrons_per_atom": 6.0, "centre_eV": -11.53, "lower_mark_eV": -11.7, "upper_mark_eV": -11.4}, "La 5d": {"electrons_per_atom": 1.9, "centre_eV": null, "lower_mark_eV": null, "upper_mark_eV": -1.1}, "La 4f": {"electrons_per_atom": 0.2, "centre_eV": -1.6, "lower_mark_eV": -4.1, "upper_mark_eV": -0.5}, "Te 5s": {"electrons_per_atom": 1.8, "centre_eV": -11.01, "lower_mark_eV": -12.4, "upper_mark_eV": -9.0}, "Te 5p": {"electrons_per_atom": 4.4, "centre_eV": -2.54, "lower_mark_eV": -4.6, "upper_mark_eV": -1.1}}, "shares_within_0.3_eV_of_the_valence_band_top_percent": {"Te 5p": 80, "La 5d": 9, "La 4f": 9, "the rest": 1}, "shares_within_0.3_eV_of_the_conduction_band_bottom_percent": {"Te 5p": 61, "La 5d": 19, "Te 5s": 7, "La 4f": 7, "the rest": 6}, "shares_of_the_highest_filled_state_percent": {"Te 5p": 79, "La 4f": 11, "La 5d": 9, "the rest": 1}, "shares_of_the_lowest_empty_state_percent": {"Te 5p": 57, "La 5d": 23, "Te 5s": 10, "La 4f": 4, "the rest": 6}}, "structure": {"origin_choice": 2, "cell": {"a": 7.005, "c": 9.102}, "sites": [["Rb", "2a", 0.25, 0.25, 0], ["La", "2b", 0.25, 0.25, 0.5], ["Te", "8m", 0.1091, 0.8909, 0.2864]], "relaxed_in": "r²SCAN+rVV10", "starting_structure": "a calculated one from the Alexandria database"}, "ground_state": {"method": "r²SCAN+rVV10", "program": "our DFT code", "energy_above_hull_meV_per_atom": 0, "magnetic_order": "none"}, "notes_on_the_results": {"notes": ["Part of La 5d lies far down, among the s bands, which pull its lower mark down to −9.5 eV, and can pull its centre too, which comes out at −2.96 eV, so neither is given as a value.", "The highest energy at which Rb 4p holds most of the states is −11.36 eV, and the next band begins 1.00 eV above that."]}, "run_times": {"this_property": ["Our DFT code, r²SCAN+rVV10 single point with density of states (12 atoms, 4×4×4 k-mesh, 384-point k-mesh for the density of states): 26 s on 16 vCPUs (Intel Xeon)."]}}